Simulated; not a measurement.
{"formula": "LiBa2CuH6", "space_group": "Fm-3m", "property": "Bader charges", "method": {"name": "r²SCAN, with Bader's analysis of the density", "program": "our DFT code", "known_error": "In our tests on over 100 crystals, our DFT code's and VASP's mean charges of an element differed by 0.01 e in the median, and by about 0.3 e at most, in perchlorates, where our DFT code's match a calculation with all the electrons."}, "notes": ["A Bader charge is not an oxidation state: in a salt it's usually smaller, and in an alloy it also counts how the atoms share the space.", "Our own script averages the atoms' charges, and gives any maximum of the density on a bond between two like atoms of a non-metal or metalloid to those atoms.", "The remaining notes are on the crystal's structure and ground state.", "The gap in r²SCAN is typically 20 to 30% too narrow, by our tests."], "values": {"mean_charges_e": {"Li": 0.86, "Ba": 1.35, "Cu": 0.34, "H": -0.65}, "mean_basin_volumes_Å3": {"Li": 3.6, "Ba": 24.9, "Cu": 12.8, "H": 9.7}}, "structure": {"cell": {"a": 7.926}, "sites": [["Li", "4a", 0, 0, 0], ["Ba", "8c", 0.25, 0.25, 0.25], ["Cu", "4b", 0.5, 0.5, 0.5], ["H", "24e", 0.2635, 0, 0]], "relaxed_in": "r²SCAN", "starting_structure": "a calculated one from the Alexandria database"}, "ground_state": {"method": "r²SCAN", "program": "our DFT code", "energy_above_hull_meV_per_atom": 38, "magnetic_order": "none"}, "run_times": {"this_property": ["Our DFT code, r²SCAN single point with Bader charges (10 atoms, 7×7×7 k-mesh): 8 s on 4 vCPUs (Intel Xeon)."]}}